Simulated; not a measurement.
{"formula": "MoSi2", "space_group": "P6_222", "property": "a dopant's or impurity's charge states, levels and formation energy", "of": {"defect": "interstitial B"}, "series": ["Guests between the atoms in MoSi2 (P6_222)", "B between the atoms in different crystals"], "results": {"r²SCAN": {"method": {"name": "r²SCAN supercell at one k-point, searched from several starting structures in PBEsol, corrected for its size, and set against HSE06's band edges, with the energies of the states that are stable or nearly so from a larger supercell of 162 atoms at four k-points", "program": "VASP 6.6.1 for the supercells and the alignment of the band edges, and our DFT code for the host's permittivities, gap in HSE06 and competing phases, with our own scripts for the search, the relaxations and the size correction", "known_error": "As it's run here, against 10 measured levels of interstitials (all in Si or Ge), this method was 0.08 eV off on average, or 7% of the gap (18% at worst), where guessing mid-gap is 27% off. Any that it didn't find in the gap (2) count as at its edge. That passed our mark. For impurities of all sorts it missed our pass mark in Ge, since it lacked over a fifth of the levels and it often mistook the change from one guest to another: 29 levels were 24% of the gap off on average, and mostly too high. The tests of the method as it's run here weren't blind: the calculation, and our rules for which values count, were refined after results on those cases had been seen, though nothing was fitted to them. Formation energies were checked only for 8 interstitial 3d metals in Si, and were 0.43 eV (16%) from measured ones on average, and mostly too low.", "formation_energies": "They are VASP's, all lowered by 0.03 eV, which is our DFT code's difference from it on single points at a charge of +3, each with its own elements. That is because VASP's PAW files here are lighter."}, "values": {"host_band_gap_in_HSE06_eV": 0.54, "stable_charges": null, "transition_levels": [{"charges": "+3/+2", "above_valence_band_eV": null, "below_conduction_band_eV": null}], "formation_energy_with_fermi_level_at_valence_band_top_eV": {"+3": 3.01, "+2": null}, "formation_energy_with_fermi_level_in_mid_gap_eV": 3.82, "growth_for_these_energies": {"favours_the_defect": "most", "chemical_potentials_from_elements_at_0_K_eV": {"B": -0.05}, "in_equilibrium_with": ["solid SiB₃ from the Materials Project", "solid MoB₂ from the Materials Project"]}, "unpaired_electrons": {"+3": 0, "+2": 1}}, "bader_charges": {"method": "Bader's partition of r²SCAN's density in our DFT code, on VASP's structures and spins, in units of e. They are usually much smaller than formal charges.", "doubt": "For this defect, or for many in silicon, our DFT code warned of the partition, or left some electrons in basins without a nucleus. So all these charges may be far off.", "by_the_cell's_charge": {"+3": {"guest": -2.35, "nearest_neighbours": [{"element": "Si", "count": 4, "mean_charge": 0.45, "in_the_perfect_crystal": -0.09}]}, "+1": {"guest": -2.44, "nearest_neighbours": [{"element": "Si", "count": 4, "mean_charge": 0.47, "in_the_perfect_crystal": -0.09}]}}}, "second_code": {"method": "Our DFT code repeated the stable states in r²SCAN as single points on VASP's structures and spins, with its own PAW files and its own energies of the elements. It then searched each for a lower electronic state, with the spin free and the atoms held. The structures, the band edges, any change in a larger supercell and any hydrogen-like estimate are taken from the first calculation, so those aren't checked.", "formation_energy_from_the_elements_in_mid_gap": {"VASP_eV": 3.8, "dft_eV": 3.77, "difference_as_percent": -0.8}, "search_by_charge": {"+3": "It found no state more than 0.05 eV lower.", "+1": "It found no state more than 0.05 eV lower."}}}, "HSE06": {"method": {"name": "HSE06 supercell at one k-point, with the atoms relaxed from where r²SCAN left them after a search in PBEsol, and corrected for its size, with r²SCAN's changes of energy in a larger supercell of 162 atoms at four k-points", "program": "Our DFT code, after the semilocal runs in VASP 6.6.1, with our own scripts for the search, the relaxations and the size correction", "known_error": "As it's run here, against 9 measured levels of interstitials (all in Si or Ge), this method was 0.13 eV off on average, or 12% of the gap (28% at worst), where guessing mid-gap is 26% off. Any that it didn't find in the gap (2) count as at its edge. That missed our pass mark, since it lacked over a fifth of the levels. It gave no value for 1 more. For impurities of all sorts it missed our pass mark in Ge, since it lacked over a fifth of the levels and it often mistook the change from one guest to another: 30 levels were 24% of the gap off on average, and mostly too high. The tests of the method as it's run here weren't blind: the calculation, and our rules for which values count, were refined after results on those cases had been seen, though nothing was fitted to them."}, "values": {"host_band_gap_eV": 0.54, "stable_charges": [3, 2, 1, -1], "further_charges_may_be_stable": true, "transition_levels": [{"charges": "+3/+2", "above_valence_band_eV": 0.32}, {"charges": "+2/+1", "above_valence_band_eV": 0.37, "below_conduction_band_eV": 0.16}, {"charges": "+1/-1", "above_valence_band_eV": 0.47, "below_conduction_band_eV": 0.07}], "capture_of_a_carrier": {"charge_before": 2, "captures": "hole", "zero_phonon_line_eV": 0.32, "relaxation_energy_eV": 0.09, "mean_phonon_energy_meV": null, "huang_rhys_factor": null, "classical_barrier_to_nonradiative_capture_eV": null, "emission_peak_if_radiative_eV": 0.23, "emission_width_at_300_K_eV": 0.16}}}, "DD-RSH-CAM": {"method": {"name": "DD-RSH-CAM supercell at one k-point, with the atoms relaxed from where r²SCAN left them after a search in PBEsol, and corrected for its size, with r²SCAN's changes of energy in a larger supercell of 162 atoms at four k-points", "program": "Our DFT code, after the semilocal runs in VASP 6.6.1, with our own scripts for the search, the relaxations and the size correction", "known_error": "As it's run here, against 9 measured levels of interstitials (all in Si or Ge), this method was 0.23 eV off on average, or 20% of the gap (54% at worst), and mostly too high, where guessing mid-gap is 26% off. Any that it didn't find in the gap (2) count as at its edge. That missed our pass mark, since it lacked over a fifth of the levels. It gave no value for 1 more. For impurities of all sorts it missed our pass mark in Ge, since it lacked over a fifth of the levels and it often mistook the change from one guest to another: 30 levels were 23% of the gap off on average, and mostly too high. The tests of the method as it's run here weren't blind: the calculation, and our rules for which values count, were refined after results on those cases had been seen, though nothing was fitted to them."}, "values": {"host_band_gap_eV": 0.36, "stable_charges": [3, 2, 1, 0], "transition_levels": [{"charges": "+3/+2", "above_valence_band_eV": 0.2, "below_conduction_band_eV": 0.16}, {"charges": "+2/+1", "above_valence_band_eV": 0.27, "below_conduction_band_eV": 0.09}, {"charges": "+1/0", "rests_on": "a hydrogen-like model with r²SCAN's band mass", "above_valence_band_eV": 0.36, "below_conduction_band_eV": 0.0, "kind": "shallow donor"}], "capture_of_a_carrier": {"charge_before": 2, "captures": "hole", "zero_phonon_line_eV": 0.2, "relaxation_energy_eV": 0.08, "mean_phonon_energy_meV": null, "huang_rhys_factor": null, "classical_barrier_to_nonradiative_capture_eV": null, "emission_peak_if_radiative_eV": null, "emission_width_at_300_K_eV": null}}}}, "formation_energy_from_the_elements_in_mid_gap": {"about": "The guest comes from its element at 0 K, and any atom that it replaces returns to its own, so no compound limits their chemical potentials. The Fermi level is in the middle of HSE06's gap, and each method has its own lowest charge there. The elements have r²SCAN's structures and magnetic orders in each method, but for weak moments and moves worth under 0.05 eV, and any change that r²SCAN found in a larger supercell is added in each. Unless it's noted otherwise, the r²SCAN and rev-vdW-DF2 values are VASP's, shifted by our DFT code's difference from it on single points in r²SCAN. The HSE06 value comes from the same code and supercells as its levels, with no dispersion forces. The rev-vdW-DF2 value comes from single points in VASP on r²SCAN's structures and spins, at each charge within 0.5 eV of the lowest in r²SCAN. HSE06's and rev-vdW-DF2's formation energies haven't been checked against measurements. The charge in mid-gap is +3 in r²SCAN, +3 in HSE06, +1 in rev-vdW-DF2.", "r²SCAN": {"program": "VASP, shifted towards our DFT code", "charge": 3, "energy_eV": 3.77}, "HSE06": {"program": "our DFT code", "charge": 3, "energy_eV": 4.02, "by_charge_with_fermi_level_at_valence_band_top_eV": {"+3": 3.21, "+2": 3.54, "+1": 3.91, "−1": 4.84}}, "rev-vdW-DF2": {"program": "VASP, shifted towards our DFT code", "charge": 1, "energy_eV": 3.95}, "agreement": {"on_the_sign": "they agree", "spread_eV": 0.25, "spread_as_percent_of_the_mean_size": 6}}, "explaining_quantities": {"about": "These are for the first supercell, and the charges that came out stable, except those whose energy is only an estimate. Each functional relaxes from the last one's structure, and stops once it's predicted to gain under 8 meV more (16 in r²SCAN, after its first step), so distances may be a few hundredths of an Å off its own minimum, or still the last one's. One k-point can split bonds that should be equal, by as much as 6% for a soft centre in a narrow gap, and so a splitting of that size doesn't show a real distortion. A guest's move off its site may be false too. Orbitals are Kohn–Sham ones at the supercell's one k-point, which misses the band edges, and count from that functional's own valence-band top with no correction for the cell's charge, so they aren't transition levels. The nearest atoms needn't all be bonded.", "host_band_edges_on_r²SCAN's_structure_with_the_mean_potentials_aligned": {"r²SCAN": {"valence_band_top_eV": 0.0, "conduction_band_bottom_eV": 0.16}, "HSE06": {"valence_band_top_eV": -0.21, "conduction_band_bottom_eV": 0.32}}, "host_static_permittivity_in_r²SCAN_principal_values": [47.0, 55.0, 55.0], "r²SCAN": {"moments_and_shares": "within VASP's atomic spheres", "by_charge": {"+3": {"is_settled": false, "nearest_atoms_Å": {"Si": [1.98, 1.99, 1.99, 1.99]}, "largest_move_of_a_host_atom_Å": 0.32, "the_cell's_moment_μB": 0, "highest_filled_orbital": {"eV": -0.42, "percent_on_the_guest": 0}, "lowest_empty_orbital": {"eV": 0.26, "percent_on_the_guest": 3}}, "+1": {"is_settled": false, "no_atom_moved_in_this_functional": true, "nearest_atoms_Å": {"Si": [1.91, 1.96, 1.98, 2.03]}, "largest_move_of_a_host_atom_Å": 0.4, "the_cell's_moment_μB": 0, "highest_filled_orbital": {"eV": 0.08, "percent_on_the_guest": 4}, "lowest_empty_orbital": {"eV": 0.5, "percent_on_the_guest": 1}}}}, "HSE06": {"moments_and_shares": "Hirshfeld's and Voronoi's, in our DFT code", "by_charge": {"+3": {"nearest_atoms_Å": {"Si": [1.98, 1.99, 1.99, 1.99]}, "largest_move_of_a_host_atom_Å": 0.31, "the_cell's_moment_μB": 0, "highest_filled_orbital": {"eV": -0.44, "percent_on_the_guest": 1}, "lowest_empty_orbital": {"eV": 0.65, "percent_on_the_guest": 4}}, "+2": {"nearest_atoms_Å": {"Si": [1.97, 1.97, 1.98, 1.98]}, "largest_move_of_a_host_atom_Å": 0.3, "the_cell's_moment_μB": 1, "moment_on_the_guest_μB": 0.03, "highest_filled_orbital": {"eV": 0.24, "percent_on_the_guest": 4}, "lowest_empty_orbital": {"eV": 0.64, "percent_on_the_guest": 4}}, "+1": {"nearest_atoms_Å": {"Si": [1.91, 1.96, 1.98, 2.03]}, "largest_move_of_a_host_atom_Å": 0.39, "the_cell's_moment_μB": 0, "highest_filled_orbital": {"eV": 0.12, "percent_on_the_guest": 5}, "lowest_empty_orbital": {"eV": 0.88, "percent_on_the_guest": 3}}, "-1": {"nearest_atoms_Å": {"Si": [1.86, 1.97, 2.05, 2.06]}, "largest_move_of_a_host_atom_Å": 0.63, "the_cell's_moment_μB": 0, "highest_filled_orbital": {"percent_on_the_guest": 2}, "lowest_empty_orbital": {"eV": 0.9, "percent_on_the_guest": 1}}}}, "DD-RSH-CAM": {"moments_and_shares": "Hirshfeld's and Voronoi's, in our DFT code", "by_charge": {"+3": {"nearest_atoms_Å": {"Si": [1.99, 1.99, 1.99, 1.99]}, "largest_move_of_a_host_atom_Å": 0.31, "the_cell's_moment_μB": 0, "highest_filled_orbital": {"eV": -0.44, "percent_on_the_guest": 1}, "lowest_empty_orbital": {"eV": 0.46, "percent_on_the_guest": 4}}, "+2": {"nearest_atoms_Å": {"Si": [1.97, 1.98, 1.98, 1.98]}, "largest_move_of_a_host_atom_Å": 0.3, "the_cell's_moment_μB": 1, "moment_on_the_guest_μB": 0.03, "highest_filled_orbital": {"eV": 0.19, "percent_on_the_guest": 4}, "lowest_empty_orbital": {"eV": 0.45, "percent_on_the_guest": 4}}, "+1": {"nearest_atoms_Å": {"Si": [1.91, 1.96, 1.98, 2.03]}, "largest_move_of_a_host_atom_Å": 0.39, "the_cell's_moment_μB": 0, "highest_filled_orbital": {"eV": 0.09, "percent_on_the_guest": 5}, "lowest_empty_orbital": {"eV": 0.68, "percent_on_the_guest": 2}}}}}, "structure": {"host": {"relaxed_in": "r²SCAN", "relaxed_by": "our DFT code", "cell": {"a": 4.584, "c": 6.577}, "sites": [["Mo", "3c", 0.5, 0, 0], ["Si", "6i", 0.1639, 0.3278, 0]], "starting_structure": "a calculated one from the Materials Project"}, "defect_in_r²SCAN": {"supercell_vectors_Å": [[0.0, -7.94, -6.577], [0.0, -7.94, 6.577], [-9.168, 0.0, -6.577]], "the_16_nearest_atoms_from_the_guest_by_charge_Å": {"+3, not settled": [["Si", -1.35, 0.65, 1.3], ["Si", -0.11, -1.5, -1.29], ["Si", 1.35, -0.66, 1.3], ["Si", 0.14, 1.5, -1.3], ["Mo", -2.26, -0.03, -1.08], ["Mo", 1.16, 1.94, 1.09], ["Mo", 2.27, 0.02, -1.09], ["Mo", -1.15, -1.95, 1.1], ["Si", -1.15, -0.64, -3.34], ["Si", 1.16, 0.63, -3.34], ["Si", -1.13, -0.69, 3.35], ["Si", 1.13, 0.68, 3.35], ["Si", -1.15, 3.3, 1.1], ["Si", 1.16, -3.31, 1.1], ["Si", -2.3, 2.66, -1.1], ["Si", 2.31, -2.67, -1.1]], "+1, not settled": [["Si", 0.15, 1.39, -1.3], ["Si", -1.38, 0.45, 1.32], ["Si", 1.25, -0.83, 1.29], ["Si", -0.12, -1.64, -1.18], ["Mo", 1.14, 1.82, 1.11], ["Mo", 2.25, -0.15, -1.06], ["Mo", -2.31, -0.18, -1.03], ["Mo", -1.2, -2.21, 1.13], ["Si", 1.12, 0.45, -3.3], ["Si", -1.17, 3.14, 1.14], ["Si", -1.16, -0.8, -3.26], ["Si", 1.1, 0.51, 3.35], ["Si", -2.33, 2.49, -1.06], ["Si", 2.32, 2.53, -1.06], ["Si", -1.15, -0.86, 3.36], ["Si", 3.45, 0.5, 1.15]]}}}, "notes": {"on all the methods": ["Charges from +3 to −1 were calculated, in a supercell of 72 atoms whose images lie 10.3 Å apart. There, at one mean-value k-point, away from Γ, VASP relaxed 102 defect structures with PBEsol, and then, with r²SCAN, the best at each charge that the defect held. A relaxation stops, often at its first step in the second functional, once it is predicted to gain under 4 meV more in the first or 8 meV in the second (16 after its first step), and that gain is counted. One that runs out of steps may have up to 50 meV left. The size correction (after Kumagai and Oba) uses a static permittivity of 47 to 55 by axis. That permittivity may not be converged. Of the structures in PBEsol, 60 began from random places, at charges of +3, +2, +1, 0 and −1, and six of these came to no usable end. Where PBEsol left other forms near the best there, the lowest few were relaxed in r²SCAN too. That stage found no clearly lower state that is counted.", "Only its likeliest places and some random ones were calculated, so a lower one may have been missed.", "A guest that takes a host atom's site, and leaves that atom between the others, can count as this defect too, but the search often misses such forms. The values aren't compared with those of the two as separate defects, which may cost less.", "Only the nearest neighbours are listed, so longer bonds may be left out.", "Every value leaves out spin–orbit coupling, which in r²SCAN hardly changes the host's gap.", "The host was relaxed with its symmetry kept. On a coarser k-mesh that both codes took, VASP's gap with the supercell's PAW files differs from our DFT code's in HSE06 by +0.002 eV (+0.4%), and in DD-RSH-CAM by −0.005 eV (−1.4%).", "DD-RSH-CAM's share of exact exchange comes from the electronic permittivity in r²SCAN, and wasn't made self-consistent. Fitted to the screening in the random-phase approximation on r²SCAN's bands, its inverse range is 1.50 Å⁻¹.", "The search can still miss a lower structure. In 91 settled defects of a random sample, twelve further random starting structures at each charge that they held lowered the least energy at some Fermi level by over 0.1 eV in 11, in r²SCAN's first supercell. The median of those falls was 0.4 eV (17% of the gap), and the largest 1.9 eV. Counting unstable charges too, 27 of 424 states fell by over 0.1 eV. This record's values include no such further random structures.", "To scale any error here, 0.1 eV is 19% of this crystal's gap in HSE06. The tests and other runs of ours that the methods' notes cite mostly used earlier builds of the programs."], "on r²SCAN": ["Aligned by the mean electrostatic potential, HSE06's valence-band top lies 0.21 eV below r²SCAN's, and its conduction-band bottom 0.16 eV above r²SCAN's, whose gap is 0.16 eV with the supercell's settings. Unless it is said below, a deep level stays put while those edges move, so its depth changes by that edge's shift.", "With r²SCAN, VASP also relaxed the states that are stable or nearly so in a larger supercell, of 162 atoms whose images lie 13.2 Å apart, and corrected them likewise. That changed their energies by +0.03 eV at +3, +0.03 eV at +2, +0.07 eV at +1, −0.01 eV at 0 and +0.06 eV at −1. In that cell they and the perfect crystal were last relaxed with four k-points in place of one, which by itself changed their energies by up to 0.01 eV, except that a state with a trapped or a widely spread carrier kept one, and takes that change from a state without it. The results include those changes, while the structures and the relaxation that follows a capture are the first cell's. Any other charge takes the change of the nearest one that was repeated. Counting from the valence-band top, the first cell alone gave (+3/+1) at 0.32 eV; (+1/0) shallow, under 0.01 eV from the conduction-band bottom by a hydrogen-like model. Not all of that is settled.", "It isn't known whether the defect can turn negative.", "At a charge of +3, it has 4 Si at 1.99 Å. At a charge of +1, it has 4 Si at 1.91 to 2.03 Å.", "From its element at 0 K, whatever else that would form, it costs 0.05 eV less.", "The following capture's numbers are only for information, and aren't settled, since the energy of one of its two charges isn't. At a charge of +2 the defect can capture an electron from the conduction-band bottom, which frees 0.31 eV. The atoms then move, by 1.4 amu^½ Å in mass-weighted distance, and give 0.07 eV to phonons, so the emission peaks at 0.25 eV. Of that relaxation, 0.03 eV is the correction for the cell's size, mostly for the ions' polarisation beyond it. The motion and its forces are only those within the cell. They relax too little within the cell for the phonons' energy to be told from noise, but by a classical estimate the band is 0.14 eV wide at half its height at 300 K. As it came, that energy is 39 meV, for a Huang–Rhys factor of 1.7, which is only for information. The two states' parabolas cross 0.22 eV up, which is the classical barrier to capture without light. Any error in HSE06's gap passes into these energies. This capture is at the level (+2/+1), 0.22 eV above the valence-band top and 0.31 eV below the conduction-band bottom. That isn't among the levels above, since the state at a charge of +2 misses being stable by 0.12 eV where it comes nearest. In that state, with one unpaired electron and 47% of the atoms' spin on six Mo, it has 4 Si at 1.98 Å.", "The charge +2 misses being stable by 0.12 eV. But its electron is taken to move with the conduction-band bottom from r²SCAN to HSE06, which adds 0.16 eV, while those at +1 aren't, in much the same structure. So it may be stable, and its energy and levels aren't settled. Whether a charge more negative than +2 is stable isn't known, since that turns on an energy that this method can't give.", "These numbers aren't settled, and are only for information. The charges that came out stable are +3, +1 and 0. With the Fermi level at the valence-band top, the formation energy came out at 3.47 eV at a charge of +2, 3.69 eV at +1, 4.23 eV at 0 and 4.80 eV at −1. Counted from the valence-band top, the runs put the level (+3/+1) at 0.34 eV and the level (+1/0) at 0.54 eV.", "The chemical potentials rest on energies at 0 K in r²SCAN, by our DFT code, of the elements, the host and any competing phases, each relaxed within its symmetry and searched for lower magnetic states in small cells. Those phases were picked from lists of known and predicted crystals by earlier calculations and learned potentials' estimates, so one may have been missed. Unmeasured cells that seem to be only the host with a little of the guest weren't counted."], "on HSE06": ["Our DFT code then relaxed the perfect cell and five of the defect's structures in HSE06, on the same lattice. The perfect cell's atoms hardly moved. The valence-band top and the gap of 0.54 eV are HSE06's by our DFT code for the crystal's own cell, whose atoms were relaxed likewise, but on a k-mesh and with its symmetry kept. That hardly changed the gap.", "At each structure's end our DFT code searched for a lower electronic state, with the net spin free. The atoms were held in that search, so it can miss a state that is lower only once they have moved. For the states that count it found none more than 0.03 eV lower.", "With r²SCAN, VASP also relaxed the states that are stable or nearly so in a larger supercell, of 162 atoms whose images lie 13.2 Å apart, and corrected them likewise. That changed their energies by +0.03 eV at +3, +0.03 eV at +2, +0.07 eV at +1, −0.01 eV at 0 and +0.06 eV at −1. In that cell they and the perfect crystal were last relaxed with four k-points in place of one, which by itself changed their energies by up to 0.01 eV, except that a state with a trapped or a widely spread carrier kept one, and takes that change from a state without it. HSE06 wasn't run in that cell, and its energies at those charges are given the same changes. Any other charge takes the change of the nearest one that was repeated.", "As the Fermi level rises through the gap, the defect's charge goes from +3 to +2, then +1, then −1. (+3/+2) lies 0.32 eV above the valence-band top and 0.22 eV below the conduction-band bottom. (+2/+1) lies 0.37 eV above the valence-band top and 0.16 eV below the conduction-band bottom. (+1/−1) lies 0.47 eV above the valence-band top and 0.07 eV below the conduction-band bottom. It takes more than one electron at once, but there the charge 0 lies 0.07 eV higher by a hydrogen-like estimate, so near that a negative U isn't shown.", "Counting from the valence-band top, the study from r²SCAN's energies, in the same gap, has (+3/+1) at 0.34 eV; (+1/0) shallow, under 0.01 eV from the conduction-band bottom by a hydrogen-like model. Not all of that study's levels are settled.", "At a charge of +3, it has 4 Si at 1.99 Å. At a charge of +2, with one unpaired electron and 32% of the atoms' spin on four Mo, it has 4 Si at 1.97 Å. At a charge of +1, it has 4 Si at 1.91 to 2.03 Å. At a charge of −1, it has 4 Si at 1.86 to 2.06 Å.", "The defect's own relaxation in HSE06 gained 0.00 eV at +3, 0.01 eV at +2, 0.02 eV at +1, 0.04 eV at 0 and 0.03 eV at −1.", "At a charge of +2 the defect can capture a hole from the valence-band top, which frees 0.32 eV. The atoms then move, by 0.7 amu^½ Å in mass-weighted distance, and give 0.09 eV to phonons, so the emission peaks at 0.23 eV. Of that relaxation, 0.04 eV is the correction for the cell's size, mostly for the ions' polarisation beyond it. The motion and its forces are only those within the cell. They relax too little within the cell for the phonons' energy to be told from noise, but by a classical estimate the band is 0.16 eV wide at half its height at 300 K. As it came, that energy is 38 meV, for a Huang–Rhys factor of 2.4, which is only for information. The two states' parabolas cross 0.15 eV up, which is the classical barrier to capture without light. Any error in HSE06's gap passes into these energies. With so little relaxation the barrier can't be told from noise either. This hybrid's light, as it's calculated here, wasn't checked against measurement. This capture's relaxation rests on one k-point in the first supercell, and has no usable check on more. ", "The charge +2 is stable by only 0.02 eV, which is within this method's error, so it may not be stable at all. The level (+1/−1) lies so near the conduction-band bottom that the charge −1 may not be stable."], "on DD-RSH-CAM": ["Our DFT code then relaxed the perfect cell and five of the defect's structures in DD-RSH-CAM, on the same lattice. The perfect cell's atoms hardly moved. The valence-band top and the gap of 0.36 eV are DD-RSH-CAM's by our DFT code for the crystal's own cell, whose atoms were relaxed likewise, but on a k-mesh and with its symmetry kept. That hardly changed the gap. DD-RSH-CAM's share of exact exchange falls from 100% at short range to 4% at long range, which is the inverse of the crystal's electronic permittivity, and is half way between at 0.3 Å. Where a band edge is made of d levels whose shell isn't full, DD-RSH-CAM's gap can be far too wide: by 1 to 3 eV in the monoxides from MnO to NiO (Liu et al., 2020, J. Phys.: Condens. Matter 32, 015502). In our tests it is 0.7 eV too wide in TiO₂, whose shell is empty, and in LiCoO₂, whose cobalt has no moment, it is 6.5 eV where HSE06 gives 4.2.", "At each structure's end our DFT code searched for a lower electronic state, with the net spin free. The atoms were held in that search, so it can miss a state that is lower only once they have moved. For the states that count it found none more than 0.03 eV lower.", "With r²SCAN, VASP also relaxed the states that are stable or nearly so in a larger supercell, of 162 atoms whose images lie 13.2 Å apart, and corrected them likewise. That changed their energies by +0.03 eV at +3, +0.03 eV at +2, +0.07 eV at +1, −0.01 eV at 0 and +0.06 eV at −1. In that cell they and the perfect crystal were last relaxed with four k-points in place of one, which by itself changed their energies by up to 0.01 eV, except that a state with a trapped or a widely spread carrier kept one, and takes that change from a state without it. DD-RSH-CAM wasn't run in that cell, and its energies at those charges are given the same changes. Any other charge takes the change of the nearest one that was repeated.", "As the Fermi level rises through the gap, the defect's charge goes from +3 to +2, then +1, then 0. (+3/+2) lies 0.20 eV above the valence-band top and 0.16 eV below the conduction-band bottom. (+2/+1) lies 0.27 eV above the valence-band top and 0.09 eV below the conduction-band bottom. (+1/0) is shallow: no deeper state of its electron was found, and a hydrogen-like model with a calculated band mass of 0.42 free-electron masses binds it by under 0.01 eV. No negative state was found to be stable in the gap (though the crossing (+1/−1) lies only 0.02 eV inside the conduction band).", "Counting from the valence-band top, the study from r²SCAN's energies, in HSE06's gap of 0.5 eV, has (+3/+1) at 0.34 eV; (+1/0) shallow, under 0.01 eV from the conduction-band bottom by a hydrogen-like model. That puts (+3/+1) 0.20 eV below HSE06's conduction-band bottom. Not all of that study's levels are settled.", "At a charge of +3, it has 4 Si at 1.99 Å. At a charge of +2, with one unpaired electron and 38% of the atoms' spin on six Mo, it has 4 Si at 1.98 Å. At a charge of +1, it has 4 Si at 1.91 to 2.03 Å.", "The defect's own relaxation in DD-RSH-CAM gained 0.01 eV at +3, 0.00 eV at +2, 0.01 eV at +1, 0.02 eV at 0 and 0.01 eV at −1.", "At a charge of +2 the defect can capture a hole from the valence-band top, which frees 0.20 eV. The atoms then move, by 0.7 amu^½ Å in mass-weighted distance, and give 0.08 eV to phonons, so the emission peaks at 0.12 eV. Of that relaxation, 0.04 eV is the correction for the cell's size, mostly for the ions' polarisation beyond it. The motion and its forces are only those within the cell. They relax too little within the cell for the phonons' energy to be told from noise, but by a classical estimate the band is 0.15 eV wide at half its height at 300 K. As it came, that energy is 38 meV, for a Huang–Rhys factor of 2.2, which is only for information. The two states' parabolas cross 0.04 eV up, which is the classical barrier to capture without light. Any error in DD-RSH-CAM's gap passes into these energies. With so little relaxation the barrier can't be told from noise either. By these energies so much of what the capture frees goes to phonons that it would hardly give light, so its peak and width are only for information. This hybrid's light, as it's calculated here, wasn't checked against measurement. This capture's relaxation rests on one k-point in the first supercell, and has no usable check on more. ", "That near the valence-band top, and at so high a charge, (+3/+2) and (+2/+1) may not lie in the gap at all, given the error of the correction for the cell's size.", "A shallow level's depth isn't the hybrid's own, since the model takes the mass and permittivity that the study in r²SCAN used. The charge +2 is stable by only 0.04 eV, which is within this method's error, so it may not be stable at all."]}, "run_times": ["HSE06 single point, with a search for lower states, in our DFT code, 2 runs (72 to 73 atoms): 69 to 220 s each on 8 vCPUs (AMD EPYC).", "HSE06 relaxation, with a search for lower states, in our DFT code, 6 runs (72 to 73 atoms): 161 to 795 s each on 8 vCPUs (AMD EPYC, Intel Xeon).", "HSE06 band edges of the host in our DFT code, 2 runs (9 atoms): 5 to 23 s each on 16 vCPUs (AMD EPYC, Intel Xeon).", "HSE06 relaxation of the host's own cell in our DFT code (9 atoms): 14 s on 8 vCPUs (AMD EPYC).", "DD-RSH-CAM single point, with a search for lower states, in our DFT code, 2 runs (72 to 73 atoms): 74 to 333 s each on 8 vCPUs (AMD EPYC, Intel Xeon).", "DD-RSH-CAM relaxation, with a search for lower states, in our DFT code, 6 runs (72 to 73 atoms): 180 to 906 s each on 8 vCPUs (Intel Xeon).", "DD-RSH-CAM band edges of the host in our DFT code (9 atoms): 10 s on 16 vCPUs (AMD EPYC).", "DD-RSH-CAM relaxation of the host's own cell in our DFT code (9 atoms): 30 s on 8 vCPUs (Intel Xeon).", "DD-RSH-CAM band edges of the host in our DFT code (9 atoms): 13 s on 8 vCPUs (AMD EPYC).", "HSE06 single point of a reference in our DFT code (12 atoms): 18 s on 8 vCPUs (AMD EPYC).", "r²SCAN single point, with a search for lower states, in our DFT code, 3 runs (72 to 73 atoms): 48 to 88 s each on 8 vCPUs (AMD EPYC, Intel Xeon).", "r²SCAN single point of a reference in our DFT code (12 atoms): 4 s on 8 vCPUs (AMD EPYC)."]}